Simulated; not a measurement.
{"formula": "ScCu2Zn4", "space_group": "I4/mmm", "property": "Bader charges", "method": {"name": "r²SCAN, with Bader's analysis of the density", "program": "our DFT code", "known_error": "In our tests on over 100 crystals, our DFT code's and VASP's mean charges of an element differed by 0.01 e in the median, and by about 0.3 e at most, in perchlorates, where our DFT code's match a calculation with all the electrons."}, "notes": ["A Bader charge is not an oxidation state: in a salt it's usually smaller, and in an alloy it also counts how the atoms share the space.", "Our own script averages the atoms' charges, and gives any maximum of the density on a bond between two like atoms of a non-metal or metalloid to those atoms.", "Electrons between the atoms, as in an electride, count as an atom's unless the density has a maximum there."], "values": {"mean_charges_e": {"Sc": 1.52, "Cu": -0.21, "Zn": -0.27}, "mean_basin_volumes_Å3": {"Sc": 11.6, "Cu": 13.5, "Zn": 15.2}}, "structure": {"cell": {"a": 6.366, "c": 4.909}, "sites": [["Sc", "2a", 0, 0, 0], ["Cu", "4d", 0, 0.5, 0.25], ["Zn", "8h", 0.305, 0.305, 0]], "relaxed_in": "r²SCAN", "starting_structure": "a calculated one from the Alexandria database"}, "ground_state": {"method": "r²SCAN", "program": "our DFT code", "energy_above_hull_meV_per_atom": 17, "magnetic_order": "none"}, "run_times": {"this_property": ["Our DFT code, r²SCAN single point with Bader charges (7 atoms, 864 k-points): 14 s on 4 vCPUs (AMD EPYC)."]}}